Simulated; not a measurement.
{"series": "The ions of Ru(CO)ₙ(tBu-dad), in the gas", "what_changes": "the number of CO ligands, n", "about": "These values are gathered from the members' own records, and the series may have further members that aren't given here. A pair of members is compared in the methods that have both. The methods disagree on it if two put it in opposite orders, each by more than any stated margin, and it's otherwise too close to tell if one is within that margin. Signs are counted likewise. A percentage is null where the mean size is within the margin. Agreement between methods doesn't show that they're right.", "quantities": [{"quantity": "the vertical ionisation energy, in eV", "methods_and_checks": ["Single points in PySCF, in a triple-zeta basis with diffuse functions (quadruple zeta for CCSD(T)), on ωB97X-D3(BJ) structures, with a shared spin–orbit shift and, unless the value is vertical, zero-point energy. A member may never have been made. The check that follows covers only the members that are marked as within it. On 24 measured vertical ionisation energies of transition metals' compounds (d⁰ and d¹⁰ halides and oxides, metallocenes and two carbonyls), ωB97M-V is off by a mean of 0.22 eV (2.3%), which passes the limit of 5% that was set beforehand, as do its trends."], "members": [{"member": "Ru(tBu-dad)", "note": "The methods disagree on the spin of Ru(tBu-dad): the singlet is lower in r²SCAN-D4, by up to 0.09 eV. The relaxed Ru(tBu-dad) is taken as the triplet in every method. In ωB97M-V, Ru(tBu-dad)⁺ at the neutral's structure is a mixture of spins (⟨S²⟩ is 1.13, against 0.75 for a pure doublet), and no energy is corrected for that.", "ωB97M-V": 5.44, "PBE0-D3(BJ)": 5.41, "r²SCAN-D4": 5.38, "B2GP-PLYP-D3(BJ)": 5.64}, {"member": "Ru(CO)(tBu-dad)", "note": "The triplet of Ru(CO)(tBu-dad) lies too close to its singlet to be sure of its spin.", "ωB97M-V": 6.23, "PBE0-D3(BJ)": 6.24, "r²SCAN-D4": 6.27, "B2GP-PLYP-D3(BJ)": 6.63}, {"member": "Ru(CO)2(tBu-dad)", "note": "The singlet of Ru(CO)2(tBu-dad) lies too close to its triplet to be sure of its spin.", "ωB97M-V": 5.91, "PBE0-D3(BJ)": 6.01, "r²SCAN-D4": 6.04, "B2GP-PLYP-D3(BJ)": 5.89}, {"member": "Ru(CO)3(tBu-dad)", "note": "In the reference determinant of B2GP-PLYP-D3(BJ), Ru(CO)3(tBu-dad) is a mixture of spins (⟨S²⟩ is 0.64, against 0.00 for a pure singlet), which makes B2GP-PLYP-D3(BJ) less sure. ", "ωB97M-V": 6.19, "PBE0-D3(BJ)": 6.33, "r²SCAN-D4": 6.44, "B2GP-PLYP-D3(BJ)": 6.12}], "agreement": {"margin": 0.05, "all methods": {"on_each_member's_sign": {"agree": 4, "disagree": 0}, "on_each_pair's_order": {"agree": 5, "disagree": 1}}, "PBE0-D3(BJ) against ωB97M-V": {"on_each_member's_sign": {"agree": 4, "disagree": 0}, "on_each_pair's_order": {"agree": 5, "disagree": 0, "too_close_to_tell": 1}, "mean_difference": 0.055, "mean_absolute_difference_as_percent_of_the_mean_size": 1.2, "mean_absolute_difference_in_changes_between_members_as_percent_of_their_mean_size": 22.6}, "r²SCAN-D4 against ωB97M-V": {"on_each_member's_sign": {"agree": 4, "disagree": 0}, "on_each_pair's_order": {"agree": 5, "disagree": 0, "too_close_to_tell": 1}, "mean_difference": 0.09, "mean_absolute_difference_as_percent_of_the_mean_size": 2.0, "mean_absolute_difference_in_changes_between_members_as_percent_of_their_mean_size": 38.5}, "B2GP-PLYP-D3(BJ) against ωB97M-V": {"on_each_member's_sign": {"agree": 4, "disagree": 0}, "on_each_pair's_order": {"agree": 5, "disagree": 0, "too_close_to_tell": 1}, "mean_difference": 0.127, "mean_absolute_difference_as_percent_of_the_mean_size": 2.9, "mean_absolute_difference_in_changes_between_members_as_percent_of_their_mean_size": 61.5}}}, {"quantity": "the adiabatic ionisation energy, in eV", "methods_and_checks": ["Single points in PySCF, in a triple-zeta basis with diffuse functions (quadruple zeta for CCSD(T)), on ωB97X-D3(BJ) structures, with a shared spin–orbit shift and, unless the value is vertical, zero-point energy. A member may never have been made. Each ion has the lowest form that any start reached. Other isomers weren't searched for, and may lie lower. The check that follows covers only the members that are marked as within it. On 23 measured adiabatic ionisation energies of transition metals' compounds (small oxides, carbonyls, Cp compounds and three monofluorides), ωB97M-V is off by a mean of 0.22 eV (2.9%), which passes the limit of 5% that was set beforehand, as do its trends."], "members": [{"member": "Ru(tBu-dad)", "note": "The methods disagree on the spin of Ru(tBu-dad): the singlet is lower in r²SCAN-D4, by up to 0.09 eV. The relaxed Ru(tBu-dad) is taken as the triplet in every method. In the reference determinant of B2GP-PLYP-D3(BJ), Ru(tBu-dad)⁺ is a mixture of spins (⟨S²⟩ is 1.22, against 0.75 for a pure doublet), which makes B2GP-PLYP-D3(BJ) less sure.", "ωB97M-V": 5.18, "PBE0-D3(BJ)": 5.19, "r²SCAN-D4": 5.27, "B2GP-PLYP-D3(BJ)": 5.31}, {"member": "Ru(CO)(tBu-dad)", "note": "Ru(CO)(tBu-dad)⁺ has 1 new Ru–H contact at a bonding distance (2.01 Å). So this value isn't comparable with an intact ion's. The triplet of Ru(CO)(tBu-dad) lies too close to its singlet to be sure of its spin.", "ωB97M-V": 5.72, "PBE0-D3(BJ)": 5.96, "r²SCAN-D4": 6.18, "B2GP-PLYP-D3(BJ)": 6.36}, {"member": "Ru(CO)2(tBu-dad)", "note": "The singlet of Ru(CO)2(tBu-dad) lies too close to its triplet to be sure of its spin.", "ωB97M-V": 5.59, "PBE0-D3(BJ)": 5.8, "r²SCAN-D4": 5.92, "B2GP-PLYP-D3(BJ)": 5.73}, {"member": "Ru(CO)3(tBu-dad)", "note": "In the reference determinant of B2GP-PLYP-D3(BJ), Ru(CO)3(tBu-dad) is a mixture of spins (⟨S²⟩ is 0.64, against 0.00 for a pure singlet), which makes B2GP-PLYP-D3(BJ) less sure. ", "ωB97M-V": 5.85, "PBE0-D3(BJ)": 6.1, "r²SCAN-D4": 6.29, "B2GP-PLYP-D3(BJ)": 5.98}], "agreement": {"margin": 0.05, "all methods": {"on_each_member's_sign": {"agree": 4, "disagree": 0}, "on_each_pair's_order": {"agree": 5, "disagree": 1}}, "PBE0-D3(BJ) against ωB97M-V": {"on_each_member's_sign": {"agree": 4, "disagree": 0}, "on_each_pair's_order": {"agree": 6, "disagree": 0}, "mean_difference": 0.178, "mean_absolute_difference_as_percent_of_the_mean_size": 3.2, "mean_absolute_difference_in_changes_between_members_as_percent_of_their_mean_size": 35.0}, "r²SCAN-D4 against ωB97M-V": {"on_each_member's_sign": {"agree": 4, "disagree": 0}, "on_each_pair's_order": {"agree": 6, "disagree": 0}, "mean_difference": 0.33, "mean_absolute_difference_as_percent_of_the_mean_size": 5.9, "mean_absolute_difference_in_changes_between_members_as_percent_of_their_mean_size": 57.0}, "B2GP-PLYP-D3(BJ) against ωB97M-V": {"on_each_member's_sign": {"agree": 4, "disagree": 0}, "on_each_pair's_order": {"agree": 5, "disagree": 1}, "mean_difference": 0.26, "mean_absolute_difference_as_percent_of_the_mean_size": 4.7, "mean_absolute_difference_in_changes_between_members_as_percent_of_their_mean_size": 72.0}}}, {"quantity": "the adiabatic electron affinity, in eV", "methods_and_checks": ["Single points in PySCF, in a triple-zeta basis with diffuse functions (quadruple zeta for CCSD(T)), on ωB97X-D3(BJ) structures, with a shared spin–orbit shift and, unless the value is vertical, zero-point energy. A member may never have been made. Each ion has the lowest form that any start reached. Other isomers weren't searched for, and may lie lower. The check that follows covers only the members that are marked as within it. On 36 measured adiabatic electron affinities of transition metals' compounds (mostly oxides and carbonyls, with only two halides), ωB97M-V is off by a mean of 0.20 eV (9.8%), which passes the limit of 12% that was set beforehand, as do its trends."], "members": [{"member": "Ru(tBu-dad)", "note": "The methods disagree on the spin of Ru(tBu-dad): the singlet is lower in r²SCAN-D4, by up to 0.09 eV. The relaxed Ru(tBu-dad) is taken as the triplet in every method.", "ωB97M-V": 0.54, "PBE0-D3(BJ)": 0.47, "r²SCAN-D4": 0.56, "B2GP-PLYP-D3(BJ)": 0.59}, {"member": "Ru(CO)(tBu-dad)", "note": "The triplet of Ru(CO)(tBu-dad) lies too close to its singlet to be sure of its spin.", "ωB97M-V": 0.95, "PBE0-D3(BJ)": 0.87, "r²SCAN-D4": 0.93, "B2GP-PLYP-D3(BJ)": 0.65}, {"member": "Ru(CO)2(tBu-dad)", "note": "The singlet of Ru(CO)2(tBu-dad) lies too close to its triplet to be sure of its spin.", "ωB97M-V": 1.67, "PBE0-D3(BJ)": 1.7, "r²SCAN-D4": 1.84, "B2GP-PLYP-D3(BJ)": 2.18}, {"member": "Ru(CO)3(tBu-dad)", "note": "In the reference determinant of B2GP-PLYP-D3(BJ), Ru(CO)3(tBu-dad) is a mixture of spins (⟨S²⟩ is 0.64, against 0.00 for a pure singlet), which makes B2GP-PLYP-D3(BJ) less sure. ", "ωB97M-V": 1.24, "PBE0-D3(BJ)": 1.21, "r²SCAN-D4": 1.24, "B2GP-PLYP-D3(BJ)": 1.57}], "agreement": {"margin": 0.05, "all methods": {"on_each_member's_sign": {"agree": 4, "disagree": 0}, "on_each_pair's_order": {"agree": 6, "disagree": 0}}, "PBE0-D3(BJ) against ωB97M-V": {"on_each_member's_sign": {"agree": 4, "disagree": 0}, "on_each_pair's_order": {"agree": 6, "disagree": 0}, "mean_difference": -0.0375, "mean_absolute_difference_as_percent_of_the_mean_size": 4.8, "mean_absolute_difference_in_changes_between_members_as_percent_of_their_mean_size": 10.1}, "r²SCAN-D4 against ωB97M-V": {"on_each_member's_sign": {"agree": 4, "disagree": 0}, "on_each_pair's_order": {"agree": 6, "disagree": 0}, "mean_difference": 0.0425, "mean_absolute_difference_as_percent_of_the_mean_size": 4.8, "mean_absolute_difference_in_changes_between_members_as_percent_of_their_mean_size": 16.0}, "B2GP-PLYP-D3(BJ) against ωB97M-V": {"on_each_member's_sign": {"agree": 4, "disagree": 0}, "on_each_pair's_order": {"agree": 6, "disagree": 0}, "mean_difference": 0.148, "mean_absolute_difference_as_percent_of_the_mean_size": 27.0, "mean_absolute_difference_in_changes_between_members_as_percent_of_their_mean_size": 73.6}}}, {"quantity": "the peak of the total cross section for ionisation by electrons, in Å²", "methods_and_checks": ["The binary-encounter-Bethe (BEB) model, on PySCF's Hartree–Fock orbitals with its threshold moved to DFT's ionisation energy, or on G₀W₀'s levels from ωB97X-D3(BJ). Both have core potentials beyond Ne. On 1 measured peak cross section of a transition metal's compound, BEB on Hartree–Fock's levels is off by 0.30 Å² (2.0%), but that is too few to judge."], "members": [{"member": "Ru(tBu-dad)", "note": "The methods disagree on the spin of Ru(tBu-dad): the singlet is lower in r²SCAN-D4, by up to 0.09 eV. The relaxed Ru(tBu-dad) is taken as the triplet in every method.", "BEB on Hartree–Fock's levels": 35.9, "BEB on G₀W₀'s levels": 43.2}, {"member": "Ru(CO)(tBu-dad)", "note": "The triplet of Ru(CO)(tBu-dad) lies too close to its singlet to be sure of its spin.", "BEB on Hartree–Fock's levels": 37.2, "BEB on G₀W₀'s levels": 44.4}, {"member": "Ru(CO)2(tBu-dad)", "note": "The singlet of Ru(CO)2(tBu-dad) lies too close to its triplet to be sure of its spin.", "BEB on Hartree–Fock's levels": 38.5, "BEB on G₀W₀'s levels": 45.6}, {"member": "Ru(CO)3(tBu-dad)", "note": "In the reference determinant of B2GP-PLYP-D3(BJ), Ru(CO)3(tBu-dad) is a mixture of spins (⟨S²⟩ is 0.64, against 0.00 for a pure singlet), which makes B2GP-PLYP-D3(BJ) less sure. ", "BEB on Hartree–Fock's levels": 40.3, "BEB on G₀W₀'s levels": 48.4}], "agreement": {"BEB on G₀W₀'s levels against BEB on Hartree–Fock's levels": {"on_each_member's_sign": {"agree": 4, "disagree": 0}, "on_each_pair's_order": {"agree": 6, "disagree": 0}, "mean_difference": 7.43, "mean_absolute_difference_as_percent_of_the_mean_size": 19.6, "mean_absolute_difference_in_changes_between_members_as_percent_of_their_mean_size": 21.4}}}, {"quantity": "the mean static electronic polarisability, in Å³", "methods_and_checks": ["ωB97M-V without its VV10 term, in PySCF, with all electrons in x2c-TZVPPall and diffuse functions. The polarisability is the electronic part alone, from the dipole in small static fields. The check that follows covers only the members that are marked as within it. On 16 measured polarisabilities (of hydrides, halides, three metallocenes and OsO4), ωB97M-V is off by a mean of 0.31 Å³ (3.6%), which passes the limit of 6% that was set beforehand, as do its trends."], "members": [{"member": "Ru(tBu-dad)", "note": "The methods disagree on the spin of Ru(tBu-dad): the singlet is lower in r²SCAN-D4, by up to 0.09 eV. The relaxed Ru(tBu-dad) is taken as the triplet in every method.", "ωB97M-V": 27.8}, {"member": "Ru(CO)(tBu-dad)", "note": "The triplet of Ru(CO)(tBu-dad) lies too close to its singlet to be sure of its spin.", "ωB97M-V": 29.3}, {"member": "Ru(CO)2(tBu-dad)", "note": "The singlet of Ru(CO)2(tBu-dad) lies too close to its triplet to be sure of its spin.", "ωB97M-V": 31.4}, {"member": "Ru(CO)3(tBu-dad)", "note": "In the reference determinant of B2GP-PLYP-D3(BJ), Ru(CO)3(tBu-dad) is a mixture of spins (⟨S²⟩ is 0.64, against 0.00 for a pure singlet), which makes B2GP-PLYP-D3(BJ) less sure. ", "ωB97M-V": 34.9}]}]}